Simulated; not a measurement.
{"formula": "MgHf2O5", "space_group": "Cmcm", "property": "point defect", "of": {"defect": "Hf on Mg's site"}, "method": {"name": "r²SCAN supercell at one k-point, searched from several starting structures in PBEsol, relaxed in VASP, given its energies by single points in our DFT code, corrected for its size, and set against HSE06's band edges", "program": "VASP 6.6.1 for the supercells' structures, with our DFT code for their energies, our DFT code for the band edges and the permittivity, and pydefect 0.10.1 for the correction", "known_error": "This sort of defect wasn't checked systematically, but donors' levels deeper than 0.1 eV were 0.4 eV from measured ones on average, and anion vacancies' 0.6 eV; formation energies were 0.5 eV off for Schottky and Frenkel pairs, nearly all in halides, and a like calculation of neutral oxygen vacancies was 0.8 eV off. All those tests but the oxygen vacancies' had VASP's energies for the supercells, and not our DFT code's. The cells weren't relaxed again in our DFT code, which would usually change the energies only slightly. A capture's relaxation and emission peak are more sensitive to that."}, "notes": ["Charges from +2 to −4 were calculated, in a supercell of 80 atoms whose images lie 10.3 Å apart. There, at one mean-value k-point, away from Γ, VASP relaxed 30 defect structures with PBEsol, and then, with r²SCAN, the best at each charge that the defect held. A relaxation stops, often at its first step in the second functional, once it is predicted to gain under 4 meV more in the first or 8 meV in the second, and that gain is counted. One that runs out of steps may have up to 50 meV left. The size correction (after Kumagai and Oba) uses a static permittivity of 11.0 to 13.0 by axis.", "The remaining notes are on the crystal's structure and ground state.", "The gap in r²SCAN is typically 20 to 30% too narrow, by our tests."], "caution": "Some of these results are doubtful; see the notes after them.", "values": {"host_band_gap_eV": 6.45, "stable_charges": [2, 0, -1, -2, -3, -4], "transition_levels": [{"charges": "+2/0", "above_valence_band_eV": 5.33, "below_conduction_band_eV": 1.12}, {"charges": "0/-1", "above_valence_band_eV": 5.38, "below_conduction_band_eV": 1.07}, {"charges": "-1/-2", "above_valence_band_eV": 5.59, "below_conduction_band_eV": 0.86}, {"charges": "-2/-3", "above_valence_band_eV": 6.18, "below_conduction_band_eV": 0.27}, {"charges": "-3/-4", "above_valence_band_eV": 6.27, "below_conduction_band_eV": 0.18}], "formation_energy_with_fermi_level_at_valence_band_top_eV": {"+2": -8.73, "+1": -3.21, "0": 1.94, "-1": 7.32, "-2": 12.91, "-3": 19.09, "-4": 25.36}, "formation_energy_with_fermi_level_in_mid_gap_eV": -2.28, "growth_for_these_energies": {"favours_the_defect": "most", "chemical_potentials_from_elements_at_0_K_eV": {"Hf": -0.06, "Mg": -0.28}, "in_equilibrium_with": ["the phases into which the crystal would decompose, in its place", "solid HfO₂ from the Materials Project", "solid MgO from the Materials Project", "solid Hf₆O (structure by analogy)"]}, "opposite_growth": {"chemical_potentials_from_elements_at_0_K_eV": {"Hf": -9.21, "Mg": -4.85}, "in_equilibrium_with": ["the phases into which the crystal would decompose, in its place", "O₂ gas at 1000 K and 1 bar", "solid HfO₂ from the Materials Project", "solid MgO from the Materials Project"], "adds_to_formation_energy_eV": 4.57}, "unpaired_electrons": {"+2": 0, "0": 0, "-1": 1, "-2": 0, "-3": 1, "-4": 0}, "capture_of_a_carrier": {"charge_before": 0, "captures": "hole", "zero_phonon_line_eV": 5.15, "relaxation_energy_eV": 1.47, "mean_phonon_energy_meV": 45, "huang_rhys_factor": null, "classical_barrier_to_nonradiative_capture_eV": 2.29, "emission_peak_if_radiative_eV": 3.67, "emission_width_at_300_K_eV": 0.73}}, "structure": {"cell": {"a": 3.953, "b": 10.297, "c": 10.407}, "sites": [["Mg", "4c", 0, 0.1854, 0.25], ["Hf", "8f", 0, 0.1369, 0.5684], ["O", "4c", 0, 0.7717, 0.25], ["O", "8f", 0, 0.0491, 0.1136], ["O", "8f", 0, 0.3063, 0.0672]], "relaxed_in": "r²SCAN", "starting_structure": "a guess, made by putting other elements into another crystal's structure, and relaxing or resizing it with learned potentials"}, "ground_state": {"method": "r²SCAN", "program": "our DFT code", "energy_above_hull_meV_per_atom": 42, "magnetic_order": "none"}, "notes_on_the_results": {"notes": ["Aligned by the mean electrostatic potential, HSE06's valence-band top lies 0.73 eV below r²SCAN's, and its conduction-band bottom 0.25 eV above r²SCAN's, whose gap is 5.47 eV with the supercell's settings. These values leave out spin–orbit coupling, which hardly changes the ground state's gap. Unless it is said below, a deep level stays put while those edges move, so its depth changes by that edge's shift.", "The formation energies and levels are from single points in our DFT code with r²SCAN, at the same k-point, on the structures that VASP relaxed: the perfect cell's and the defect's at charges of +2, +1, 0, −1, −2, −3 and −4. The elements' energies are our DFT code's too, as the chemical potentials are. The structures, the spins, the orbitals that decide which states count and the relaxation that follows a capture are VASP's. So are r²SCAN's own gap and band edges above, and the energy by which the perfect crystal traps a carrier, which therefore compares only roughly with the energies here.", "The level (+2/0) takes more than one electron at once (negative U), and there the charge +1 lies 0.19 eV higher.", "At a charge of +2, it has 6 O at 2.01 to 2.19 Å, where Mg had 6 O at 2.00 to 2.27 Å. At a charge of 0, it has 6 O at 2.00 to 2.35 Å, where Mg had 6 O at 2.00 to 2.27 Å. At a charge of −1, with one unpaired electron and 70% of the atoms' spin on three Hf, it has 5 O at 2.01 to 2.38 Å, where Mg had 6 O at 2.00 to 2.27 Å (of which 1 O is now 2.58 Å away), and lies 0.4 Å off the site, and one O atom has moved 1.0 Å off its site. At a charge of −2, it has 4 O at 1.99 to 2.32 Å, where Mg had 6 O at 2.00 to 2.27 Å (of which 2 O are now 2.53 to 2.84 Å away), and lies 0.5 Å off the site, and one O atom has moved 1.1 Å off its site. At a charge of −3, with one unpaired electron and 69% of the atoms' spin on three Hf, it has 4 O at 2.02 to 2.44 Å, where Mg had 6 O at 2.00 to 2.27 Å (of which 2 O are now 2.58 Å away), and lies 0.5 Å off the site, and 2 O atoms have moved 0.9 to 1.1 Å off their sites.", "These energies put the crystal 42 meV per atom above its competing phases of other formulas, so it is taken as level with them, which narrows the chemical potentials' range or fixes them.", "At a charge of 0 the defect can capture a hole from the valence-band top, which frees 5.15 eV. The atoms then move, by 7.9 amu^½ Å in mass-weighted distance, and give 1.47 eV to phonons, so the emission peaks at 3.67 eV. Of that relaxation, 0.37 eV is the correction for the cell's size, mostly for the ions' polarisation beyond it. The motion and its forces are only those within the cell. By the forces that set off that motion, the phonons' mean energy is 45 meV, and so the Huang–Rhys factor is 32. That makes the band 0.61 eV wide at half its height in the cold, and 0.73 eV at 300 K. The two states' parabolas cross 2.3 eV up, which is the classical barrier to capture without light. Any error in HSE06's gap passes into these energies. This capture is at the level (+1/0), 5.15 eV above the valence-band top and 1.31 eV below the conduction-band bottom. That isn't among the levels above, since the state at a charge of +1 misses being stable by 0.19 eV where it comes nearest. In that state, with one unpaired electron and 58% of the atoms' spin on one Hf, it has 6 O at 2.05 to 2.25 Å, where Mg had 6 O at 2.00 to 2.27 Å. Stiff modes rule the phonons' mean energy, and far softer ones the atoms' motion, so that Huang–Rhys factor can't be trusted. This isn't the light of a transition within Hf's own d or f shells, which wasn't calculated. The hole is taken from its band's edge, though by this method it first traps itself in this crystal, by 0.79 eV, which would lower the zero-phonon line by as much. In our tests in GaN, this method's emission peaks were 0.15 to 0.9 eV too low.", "Where Hf has a partly filled d or f shell, its levels are less sure, since r²SCAN misplaces such a shell. That near the conduction-band bottom, and at so high a charge, (−2/−3) and (−3/−4) may not lie in the gap at all, given the error of the correction for the cell's size.", "O₂ is taken as no richer than at 1000 K and 1 bar, and all else is at 0 K. With the Fermi level less than 4.36 eV above the valence-band top, or less than 0.11 eV below the conduction-band bottom, its energy is below zero, so it would form until it had pushed the Fermi level back.", "The size correction reaches 1.8 eV, so the energy at a charge of −4 is less sure. The level (−3/−4) lies inside r²SCAN's own conduction band, and would leave the gap if it moved with that edge to HSE06's. By this method, the last electron at a charge of −3 and −4 is bound hardly more deeply, if at all, than one that traps itself in the perfect crystal, which gains 0.32 eV with its self-interaction avoided. So it may belong or pass to the host, and those charges may not be stable. The charges −1 and −3 are stable by 0.10 eV at most, which is within this method's error, so they may not all be stable. Its structure at a charge of −4 isn't described here, and may differ by bonds that are broken or made. Each charge's spin was chosen at a k-point that splits degenerate levels, and in PBEsol unless another came close there, so a higher one may be the true one. Only the nearest neighbours are listed, so longer bonds may be left out. HSE06 often makes so wide a gap too narrow, by a few tenths of an eV or, in the widest, by over 2 eV, so levels may lie further from one edge or both than is given, and one just inside the true gap may be missed. The edges' error also passes into the formation energies of charged states, and of those with a shallow or localised carrier."]}, "run_times": {"this_property": ["Our DFT code, r²SCAN single point, 9 runs: from 11 s (16 atoms, 48 k-points) to 3.3 min (80 atoms, 1 k-point, spin-polarised, charged cell) on 4 vCPUs, summing to 14 min.", "Our DFT code, HSE06 single point with band energies (16 atoms, 24 k-points, bands at 2 k-points): 48 s on 16 vCPUs (AMD EPYC).", "Our DFT code, r²SCAN single point with band energies (16 atoms, 96 k-points, bands at 4 k-points): 11 s on 4 vCPUs (AMD EPYC).", "Our DFT code, r²SCAN DFPT Γ-point phonons, permittivity and Born charges with their ground state (16 atoms, 48 k-points, further k-points of its own for the field's response): 34 s on 16 vCPUs (AMD EPYC).", "pydefect, finite-size charge corrections, 30 runs: 2 to 3 s each on 4 vCPUs, summing to 81 s.", "Its runs, timed or not, include those on the perfect crystal, and any on an element, but not those behind its hull of competing phases."]}}